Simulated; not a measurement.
{"formula": "SrLaRh", "space_group": "P3m1", "property": "Bader charges", "method": {"name": "r²SCAN+rVV10, with Bader's analysis of the density", "program": "our DFT code", "known_error": "In our tests on over 100 crystals, our DFT code's and VASP's mean charges of an element differed by 0.01 e in the median, and by about 0.3 e at most, in perchlorates, where our DFT code's match a calculation with all the electrons."}, "notes": ["A Bader charge is not an oxidation state: in a salt it's usually smaller, and in an alloy it also counts how the atoms share the space.", "Our own script averages the atoms' charges, and gives any maximum of the density on a bond between two like atoms of a non-metal or metalloid to those atoms.", "Electrons between the atoms, as in an electride, count as an atom's unless the density has a maximum there."], "values": {"mean_charges_e": {"Sr": 1.06, "La": 0.77, "Rh": -1.84}, "mean_basin_volumes_Å3": {"Sr": 28.1, "La": 39.2, "Rh": 36.9}}, "structure": {"cell": {"a": 4.165, "c": 6.937}, "sites": [["Sr", "1a", 0, 0, 0], ["La", "1b", "1/3", "2/3", 0.4667], ["Rh", "1c", "2/3", "1/3", 0.2738]], "relaxed_in": "r²SCAN+rVV10", "starting_structure": "a calculated one from the Alexandria database"}, "ground_state": {"method": "r²SCAN+rVV10", "program": "our DFT code", "energy_above_hull_meV_per_atom": 129, "magnetic_order": "none"}, "run_times": {"this_property": ["Our DFT code, r²SCAN+rVV10 single point with Bader charges (3 atoms, 2,430 k-points): 53 s on 4 vCPUs (Intel Xeon)."]}}